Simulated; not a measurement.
{"formula": "CaO2", "space_group": "I4/mmm", "property": "Seebeck coefficient against doping and temperature", "of": {"carriers": "electrons"}, "method": {"name": "Boltzmann equation at a constant relaxation time, on r²SCAN's bands with spin–orbit coupling", "program": "The DFT code and BoltzTraP2 26.3.1"}, "notes": ["BoltzTraP2 interpolated the bands from 456 k-points that symmetry leaves distinct, and misses further points near the edges by about 1 meV.", "Each mass is that of one parabolic band with as many electrons and the same conductivity or Seebeck coefficient.", "The values without an axis are for grains of all orientations side by side.", "While one sign of carrier conducts, the coefficient depends on how the relaxation time changes with energy, and not on its length. The second set of values has scattering in proportion to the density of states, which in doped crystals missed measurements by more, nearly always falling short, and sometimes had the wrong sign.", "Doping only moves the Fermi level in the static crystal's bands, which is crude at 10²¹ per cm³. Phonon drag and polarons are left out, and whether the crystal can be so doped or so heated isn't calculated.", "The remaining notes are on the crystal's structure and ground state.", "A real form can lie above another if it is made at high pressure or temperature. DFT can also misrank two forms, as r²SCAN puts rutile above anatase, and hcp Co above bcc.", "The gap in r²SCAN is typically 20 to 30% too narrow, by our tests."], "caution": "Some of these results are doubtful; see the notes after them.", "values": {"net_doping_per_cm3": [1e+18, 1e+19, 1e+20, 1e+21], "seebeck_coefficient_microvolt_per_K": {"300 K": [-648, -451, -260, -114], "600 K": [-778, -580, -384, -209], "900 K": [-852, -654, -456, -268]}, "seebeck_coefficient_with_scattering_by_density_of_states_microvolt_per_K": {"300 K": [-577, -380, -192, -56], "600 K": [-684, -486, -291, -123], "900 K": [-759, -561, -365, -186]}, "seebeck_coefficient_by_axis_microvolt_per_K": {"a": {"300 K": [-651, -453, -263, -111], "600 K": [-766, -568, -372, -192], "900 K": [-830, -632, -435, -245]}, "c": {"300 K": [-648, -450, -259, -116], "600 K": [-782, -585, -389, -216], "900 K": [-860, -662, -465, -276]}}, "conductivity_over_relaxation_time_1e18_per_ohm_m_s": {"300 K": [0.02, 0.2, 2.0, 19], "600 K": [0.019, 0.19, 1.9, 19], "900 K": [0.019, 0.19, 1.9, 19]}, "conductivity_over_relaxation_time_by_axis_1e18_per_ohm_m_s": {"a": {"300 K": [0.009, 0.09, 0.9, 8.9], "600 K": [0.0085, 0.085, 0.85, 8.2], "900 K": [0.0078, 0.078, 0.77, 7.5]}, "c": {"300 K": [0.041, 0.41, 4.1, 39], "600 K": [0.04, 0.4, 4.0, 40], "900 K": [0.041, 0.41, 4.1, 42]}}, "fermi_level_above_the_conduction_band_bottom_eV": {"300 K": [-0.13, -0.07, 0.0, 0.1], "600 K": [-0.32, -0.2, -0.08, 0.07], "900 K": [-0.54, -0.36, -0.18, 0.02]}, "conductivity_mass_in_electron_masses": {"300 K": [1.4, 1.4, 1.4, 1.5], "600 K": [1.5, 1.5, 1.5, 1.5], "900 K": [1.5, 1.5, 1.5, 1.5]}, "seebeck_mass_in_electron_masses": {"300 K": [3.3, 3.3, 3.4, 4.2], "600 K": [4.5, 4.5, 4.6, 5.2], "900 K": [5.3, 5.4, 5.4, 5.7]}, "highest_power_factor_over_relaxation_time_1e10_W_per_m_K2_s": {"300 K": 25, "600 K": 83, "900 K": 140}, "doping_at_that_power_factor_per_cm3": {"300 K": 1e+21, "600 K": 1e+21, "900 K": 1e+21}, "seebeck_coefficient_at_that_power_factor_microvolt_per_K": {"300 K": -114, "600 K": -209, "900 K": -268}, "gap_of_these_bands_eV": 3.62}, "structure": {"cell": {"a": 3.268, "c": 6.735}, "sites": [["Ca", "2a", 0, 0, 0], ["O", "4e", 0, 0, 0.389]], "relaxed_in": "r²SCAN", "starting_structure": "a calculated one from the Materials Project"}, "ground_state": {"method": "r²SCAN", "program": "dft", "energy_above_hull_meV_per_atom": 80, "magnetic_order": "none"}, "notes_on_the_results": {"notes": ["The bands have a gap of 3.62 eV, against a gap of 3.63 eV without spin–orbit coupling.", "Within 0.3 eV of their bottom, the conduction bands have minima at a point near k = (0, 0, 0.68) (2 valleys), at the zone-boundary point k = (0, 0, 1) (one valley, 0.06 eV higher) and at a point near k = (0, 0, 0.83) (2 valleys, 0.11 eV higher). Here k is in the reciprocal axes of the conventional cell. Valleys with a barrier of under 15 meV between them count as one.", "The highest power factor is sought among the dopings of 10¹⁷ to 10²¹ per cm³ that give the coefficient the carriers' own sign, and leave the Fermi level within 0.5 eV of the gap. At 300, 600 and 900 K it is still rising at one of those limits.", "The remaining notes are on the crystal's structure and ground state.", "The crystal lies 80 meV per atom above another structure of this formula, one from OQMD in space group C2/c."], "on_the_method": {"known_error": "In our only tests with gaps over 1 eV in r²SCAN, on three oxides and TiCoSb, whose gaps reach 2.2 eV, it fell short of all 14 measured coefficients, typically by a third."}}, "run_times": {"this_property": ["r²SCAN+SOC single point with band energies, 3 runs (3 atoms, 245 k-points): from 7 s (bands at 105 k-points) to 11 s (bands at 289 k-points) on 4 vCPUs (AMD EPYC), summing to 25 s.", "BoltzTraP2, band interpolation and Boltzmann transport (3 atoms, 4 bands, 456 irreducible k-points): 12 s on 4 vCPUs (AMD EPYC).", "BoltzTraP2, band interpolation and search for valleys (3 atoms, 4 bands, 456 irreducible k-points): 9 s on 4 vCPUs (AMD EPYC).", "Together these used 3.1 vCPU-minutes."]}}